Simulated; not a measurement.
{"formula": "SrCa2V2O8", "space_group": "R-3", "property": "phonon spectrum", "method": {"name": "harmonic phonons by finite displacements in r²SCAN", "program": "The DFT code for the forces and phonopy 4.13 for the interpolation, with our own scripts for the force constants and sums", "known_error": "In our tests of r²SCAN on insulators without moments, the highest optical frequency at Γ, without any longitudinal shift, was typically 1.3% from the measured one (91 crystals) and the entropy at 298 K 1.2% (62), with nine in ten within about 6 and 4%, but one soft polar mode was 30% too low."}, "notes": ["The force constants are from frozen waves at 4 distinct wavevectors, on a superlattice that is at least 11 Å across.", "The LO–TO splitting is from Born charges and ε∞ found by perturbation theory with r²SCAN.", "The optical frequencies at Γ are without the shift of the longitudinal modes.", "The sums over the modes are given whether or not the crystal survives to each temperature, and leave out anharmonicity and thermal expansion.", "An instability between the calculated wavevectors could be missed, as could a weak one to a uniform strain.", "The Debye temperature is that of a Debye spectrum with the same mean frequency, and can lie far from the usual one, which rests on the sound waves.", "The dispersion's lines are in the reciprocal axes of the conventional cell, and run from Γ up to the wave that doubles the primitive cell. A point with * is interpolated, which is least sure for the lowest branches, and can make a real mode imaginary. At ζ = 0 the longitudinal modes have their shift for that direction.", "Wavevectors q are in the reciprocal axes of the conventional cell.", "The remaining notes are on the crystal's structure and ground state.", "In our tests on thirteen oxides of pentavalent V, the gap in r²SCAN was from 13% narrower than the measured one to 30% wider, and more often wider."], "values": {"has_imaginary_modes": false, "highest_frequency_cm-1": 975, "optical_frequencies_at_gamma_cm-1": [66, 66, 141, 141, 175, 183, 184, 184, 190, 197, 197, 222, 222, 225, 225, 233, 246, 264, 344, 344, 360, 360, 370, 400, 400, 417, 417, 436, 776, 776, 779, 779, 823, 851, 885, 902], "highest_longitudinal_frequency_at_gamma_cm-1": 975, "frequencies_at_zone_boundary_cm-1": {"q = (0, 1/2, 1)": [27, 74, 78, 94, 108, 128, 144, 152, 165, 174, 180, 189, 201, 222, 225, 229, 239, 250, 252, 270, 279, 334, 342, 352, 368, 382, 393, 400, 406, 411, 432, 775, 786, 818, 825, 840, 860, 906, 911], "q = (1/2, 0, 1/2)": [40, 79, 85, 88, 111, 127, 142, 146, 149, 161, 187, 200, 212, 216, 223, 227, 243, 245, 252, 265, 284, 330, 349, 350, 350, 379, 390, 393, 414, 430, 444, 774, 790, 811, 817, 841, 868, 895, 911], "q = (0, 0, 3/2)": [53, 53, 87, 87, 101, 101, 139, 171, 175, 175, 184, 208, 208, 208, 210, 210, 226, 226, 229, 261, 262, 346, 346, 388, 388, 394, 394, 405, 405, 434, 442, 772, 772, 784, 784, 850, 856, 882, 975]}, "dispersion_cm-1": {"(ζ, 0, 0)": {"ζ = 0": [0, 0, 0, 66, 87, 141, 141, 175, 183, 184, 190, 197, 197, 202, 222, 225, 225, 233, 246, 264, 298, 344, 344, 360, 365, 370, 400, 402, 417, 417, 436, 776, 776, 779, 823, 851, 885, 896, 902], "ζ = 3/4*": [48, 66, 78, 83, 119, 123, 151, 154, 161, 165, 182, 200, 207, 209, 218, 224, 229, 234, 243, 271, 273, 342, 344, 362, 377, 385, 395, 401, 416, 423, 432, 772, 787, 790, 816, 843, 858, 883, 948], "ζ = 3/2": [27, 74, 78, 94, 108, 128, 144, 152, 165, 174, 180, 189, 201, 222, 225, 229, 239, 250, 252, 270, 279, 334, 342, 352, 368, 382, 393, 400, 406, 411, 432, 775, 786, 818, 825, 840, 860, 906, 911]}, "(ζ, ζ, 0)": {"ζ = 0": [0, 0, 0, 66, 87, 141, 141, 175, 183, 184, 190, 197, 197, 202, 222, 225, 225, 233, 246, 264, 298, 344, 344, 360, 365, 370, 400, 402, 417, 417, 436, 776, 776, 779, 823, 851, 885, 896, 902], "ζ = 1/3*": [54, 64, 88, 91, 123, 129, 134, 147, 152, 165, 176, 194, 208, 224, 232, 232, 234, 245, 248, 268, 286, 332, 348, 358, 371, 382, 389, 396, 401, 419, 428, 778, 781, 824, 828, 849, 863, 891, 906], "ζ = 1/2": [27, 74, 78, 94, 108, 128, 144, 152, 165, 174, 180, 189, 201, 222, 225, 229, 239, 250, 252, 270, 279, 334, 342, 352, 368, 382, 393, 400, 406, 411, 432, 775, 786, 818, 825, 840, 860, 906, 911]}, "(0, 0, ζ)": {"ζ = 0": [0, 0, 0, 66, 66, 141, 141, 182, 183, 184, 184, 190, 197, 197, 222, 222, 225, 225, 246, 260, 295, 344, 344, 360, 360, 400, 400, 417, 417, 428, 436, 776, 776, 779, 779, 850, 851, 885, 975], "ζ = 3/4*": [45, 45, 61, 61, 87, 131, 131, 164, 178, 178, 191, 201, 201, 215, 217, 217, 227, 227, 227, 259, 283, 343, 343, 375, 375, 397, 397, 413, 413, 430, 439, 773, 773, 782, 782, 849, 854, 884, 975], "ζ = 3/2": [53, 53, 87, 87, 101, 101, 139, 171, 175, 175, 184, 208, 208, 208, 210, 210, 226, 226, 229, 261, 262, 346, 346, 388, 388, 394, 394, 405, 405, 434, 442, 772, 772, 784, 784, 850, 856, 882, 975]}}, "density_of_states": {"bin_width_cm-1": 50, "percent_of_modes": [2, 9, 9, 11, 17, 6, 5, 12, 8, 0, 0, 0, 0, 0, 0, 6, 6, 5, 2, 0]}, "mean_frequency_cm-1": 364, "mean_frequency_by_element_cm-1": {"Sr": 109, "Ca": 202, "V": 425, "O": 422}, "debye_temperature_of_the_mean_frequency_K": 699, "widest_gap_cm-1": 327, "branch_groups": [{"branches": 21, "range_cm-1": [0, 298], "kinetic_energy_percent": {"O": 44, "Ca": 28, "V": 14, "Sr": 14}}, {"branches": 10, "range_cm-1": [330, 444], "kinetic_energy_percent": {"O": 89}}, {"branches": 8, "range_cm-1": [771, 975], "kinetic_energy_percent": {"O": 74, "V": 25}}], "zero_point_energy_meV_per_atom": 67.8, "vibrational_free_energy_meV_per_atom": {"50 K": 67, "100 K": 66, "200 K": 55, "298 K": 37, "600 K": -55, "1000 K": -232}, "vibrational_entropy_J_per_K_mol_atoms": {"50 K": 1.8, "100 K": 5.9, "200 K": 14.5, "298 K": 21.4, "600 K": 36.1, "1000 K": 48.2}, "isochoric_heat_capacity_J_per_K_mol_atoms": {"50 K": 3.5, "100 K": 9.0, "200 K": 15.6, "298 K": 18.9, "600 K": 22.9, "1000 K": 24.1}, "isochoric_specific_heat_at_298_K_J_per_g_K": 0.619, "mean_on_site_force_constant_N_per_m": {"Sr": 86, "Ca": 110, "V": 818, "O": 232}, "rms_displacement_along_one_axis_at_298_K_Å": {"Sr": 0.128, "Ca": 0.092, "V": 0.075, "O": 0.112}, "rms_displacement_along_one_axis_at_0_K_Å": {"Sr": 0.049, "Ca": 0.05, "V": 0.039, "O": 0.063}, "rms_displacement_by_axis_at_298_K_Å": {"Sr": {"c": 0.073, "perpendicular to c": 0.148}, "Ca": {"c": 0.083, "perpendicular to c": 0.096}, "V": {"c": 0.07, "perpendicular to c": 0.077}, "O": {"c": 0.097, "perpendicular to c": 0.118}}}, "structure": {"cell": {"a": 5.518, "c": 19.304}, "sites": [["Sr", "3a", 0, 0, 0], ["Ca", "6c", 0, 0, 0.1988], ["V", "6c", 0, 0, 0.4084], ["O", "6c", 0, 0, 0.3213], ["O", "18f", 0.0032, 0.427, 0.2296]], "relaxed_in": "r²SCAN", "starting_structure": "a calculated one, made by putting other elements into a structure from the Materials Project or the Crystallography Open Database and relaxing it with the learned potential PET-OMat"}, "ground_state": {"method": "r²SCAN", "program": "dft", "energy_above_hull_meV_per_atom": 0, "magnetic_order": "none"}, "notes_on_the_results": {"notes": ["The zone's boundary is listed only where a wave doubles the cell. The softest mode there has 58% of its kinetic energy on Sr, 26% on O and 10% on Ca, and moves the atoms mostly perpendicular to c. Sr moves furthest."]}, "run_times": {"this_property": ["r²SCAN single point, 64 runs: from 10 s (13 atoms, 4×4×4 k-mesh) to 40 s (26 atoms, 32 k-points) on 4 vCPUs (AMD EPYC), summing to 32 min.", "r²SCAN DFPT permittivity and Born charges with their ground state (13 atoms, 4×4×4 k-mesh, further k-points of its own for the field's response): 9 s on 16 vCPUs (AMD EPYC).", "phonopy, phonon spectrum and thermal properties from given force constants (13 atoms): 17 s on 4 vCPUs (Intel Xeon).", "phonopy, phonon density of states from given force constants (13 atoms): 8 s on 4 vCPUs (Intel Xeon).", "phonopy, phonon dispersion from given force constants (13 atoms): 1 s on 4 vCPUs (Intel Xeon).", "Together these used 2.2 vCPU-hours."]}}